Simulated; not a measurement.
{"formula": "CaZnOS", "space_group": "P6_3mc", "property": "cell", "units": {"volume": "Å³ per atom", "a": "Å", "c": "Å"}, "notes": ["A calculated cell leaves out zero-point and thermal expansion, unless its method names them.", "The starting structure is a calculated one from the Materials Project, with 8 atoms in the primitive cell.", "A method without structure_from relaxed the crystal itself. Its time sums all of its runs on this crystal, with any search of magnetic orders. A method with structure_from starts from that ground state, whose runs its time leaves out, and so does one with relaxed_again_from, which then relaxes the crystal by its own method. Runs on elements and free atoms, which many crystals share, are mostly left out too. Machines differ, so like runs' times can differ severalfold. K-points are counted before symmetry."], "calculated": {"the local density approximation": [{"method": "LDA", "program": "our DFT code", "values": {"volume": 16.27, "a": 3.685, "c": 11.068}, "vCPU_hours": 0.047, "longest_run": "Our DFT code, LDA relaxation (8 atoms, 72 k-points, 6 steps): 14 s on 4 vCPUs (Intel Xeon)"}], "GGAs": [{"method": "AM05", "program": "VASP 6.6.1", "values": {"volume": 17.06, "a": 3.735, "c": 11.297}}, {"method": "BLYP", "program": "our DFT code", "values": {"volume": 18.47, "a": 3.817, "c": 11.711}, "vCPU_hours": 0.048, "longest_run": "Our DFT code, BLYP relaxation (8 atoms, 72 k-points, 6 steps): 16 s on 4 vCPUs (Intel Xeon)"}, {"method": "PBE", "program": "VASP 6.6.1", "values": {"volume": 17.72, "a": 3.775, "c": 11.487}}, {"method": "PBE", "program": "our DFT code", "values": {"volume": 17.71, "a": 3.775, "c": 11.481}, "vCPU_hours": 0.039, "longest_run": "Our DFT code, PBE single point (8 atoms, 72 k-points, spin-polarised): 8 s on 4 vCPUs (Intel Xeon)"}, {"method": "PBEsol", "program": "our DFT code", "values": {"volume": 16.91, "a": 3.726, "c": 11.251}, "vCPU_hours": 0.048, "longest_run": "Our DFT code, PBEsol relaxation (8 atoms, 72 k-points, 6 steps): 13 s on 4 vCPUs (Intel Xeon)"}, {"method": "PBEsol", "program": "VASP 6.6.1", "values": {"volume": 16.91, "a": 3.727, "c": 11.244}}, {"method": "revPBE", "program": "our DFT code", "values": {"volume": 18.25, "a": 3.808, "c": 11.627}, "vCPU_hours": 0.049, "longest_run": "Our DFT code, revPBE single point (8 atoms, 72 k-points, spin-polarised): 11 s on 4 vCPUs (Intel Xeon)"}, {"method": "RPBE", "program": "our DFT code", "values": {"volume": 18.44, "a": 3.819, "c": 11.677}, "vCPU_hours": 0.054, "longest_run": "Our DFT code, RPBE relaxation (8 atoms, 72 k-points, 7 steps): 16 s on 4 vCPUs (Intel Xeon)"}], "GGAs with dispersion forces": [{"method": "BEEF-vdW", "program": "VASP 6.6.1", "values": {"volume": 18.01, "a": 3.791, "c": 11.577}}, {"method": "optB86b-vdW", "program": "VASP 6.6.1", "values": {"volume": 17.21, "a": 3.746, "c": 11.332}}, {"method": "optB88-vdW", "program": "VASP 6.6.1", "values": {"volume": 17.42, "a": 3.757, "c": 11.399}}, {"method": "PBE+D3", "program": "our DFT code", "values": {"volume": 17.09, "a": 3.735, "c": 11.313}, "vCPU_hours": 0.047, "longest_run": "Our DFT code, PBE+D3 relaxation (8 atoms, 72 k-points, 6 steps): 14 s on 4 vCPUs (Intel Xeon)"}, {"method": "rev-vdW-DF2", "program": "VASP 6.6.1", "values": {"volume": 17.27, "a": 3.748, "c": 11.357}}, {"method": "revPBE+D3", "program": "our DFT code", "values": {"volume": 16.99, "a": 3.727, "c": 11.303}, "vCPU_hours": 0.043, "longest_run": "Our DFT code, revPBE+D3 single point (8 atoms, 72 k-points, spin-polarised): 11 s on 4 vCPUs (Intel Xeon)"}, {"method": "rVV10", "program": "VASP 6.6.1", "values": {"volume": 17.7, "a": 3.775, "c": 11.477}}, {"method": "vdW-DF-cx", "program": "VASP 6.6.1", "values": {"volume": 17.05, "a": 3.737, "c": 11.277}}, {"method": "vdW-DF2", "program": "VASP 6.6.1", "values": {"volume": 18.61, "a": 3.825, "c": 11.747}}, {"method": "vdW-DF3-opt2", "program": "VASP 6.6.1", "values": {"volume": 17.16, "a": 3.741, "c": 11.326}}], "meta-GGAs": [{"method": "LAK", "program": "VASP 6.6.1", "values": {"volume": 17.71, "a": 3.772, "c": 11.5}}, {"method": "MS2", "program": "VASP 6.6.1", "values": {"volume": 17.21, "a": 3.748, "c": 11.317}}, {"method": "revTPSS", "program": "VASP 6.6.1", "values": {"volume": 17.38, "a": 3.762, "c": 11.341}}, {"method": "r²SCAN", "program": "our DFT code", "values": {"volume": 17.26, "a": 3.75, "c": 11.333}, "vCPU_hours": 0.047, "longest_run": "Our DFT code, r²SCAN single point with band energies (8 atoms, 72 k-points, bands at 63 k-points): 11 s on 4 vCPUs (AMD EPYC)"}, {"method": "r²SCAN", "program": "VASP 6.6.1", "values": {"volume": 17.25, "a": 3.75, "c": 11.33}}, {"method": "r²SCAN", "program": "ABINIT 10.8.3", "values": {"volume": 17.26, "a": 3.751, "c": 11.334}}, {"method": "r²SCAN+D3", "program": "our DFT code", "values": {"volume": 16.98, "a": 3.733, "c": 11.254}, "vCPU_hours": 0.058, "longest_run": "Our DFT code, r²SCAN+D3 relaxation (8 atoms, 72 k-points, 6 steps): 15 s on 4 vCPUs (Intel Xeon)"}, {"method": "r²SCAN+D4", "program": "our DFT code", "values": {"volume": 17.08, "a": 3.739, "c": 11.283}, "vCPU_hours": 0.06, "longest_run": "Our DFT code, r²SCAN+D4 relaxation (8 atoms, 72 k-points, 6 steps): 18 s on 4 vCPUs (Intel Xeon)"}, {"method": "r²SCAN+rVV10", "program": "our DFT code", "values": {"volume": 17.05, "a": 3.739, "c": 11.266}, "vCPU_hours": 0.068, "longest_run": "Our DFT code, r²SCAN+rVV10 relaxation (8 atoms, 72 k-points, 6 steps): 26 s on 4 vCPUs (AMD EPYC 7R43)"}, {"method": "SCAN", "program": "VASP 6.6.1", "values": {"volume": 17.11, "a": 3.741, "c": 11.293}}], "hybrid functionals": [{"method": "B3LYP", "program": "our DFT code", "values": {"volume": 18.03, "a": 3.791, "c": 11.592}, "vCPU_hours": 0.17, "longest_run": "Our DFT code, B3LYP relaxation (8 atoms, 32 k-points, 6 steps): 17 s on 16 vCPUs (AMD EPYC)"}, {"method": "HSE06", "program": "our DFT code", "values": {"volume": 17.47, "a": 3.76, "c": 11.416}, "vCPU_hours": 0.19, "longest_run": "Our DFT code, HSE06 relaxation (8 atoms, 32 k-points, 5 steps): 22 s on 16 vCPUs (AMD EPYC)"}, {"method": "HSE06", "program": "VASP 6.6.1", "values": {"volume": 17.45, "a": 3.757, "c": 11.421}}, {"method": "HSE06+D3", "program": "our DFT code", "values": {"volume": 16.75, "a": 3.711, "c": 11.234}, "vCPU_hours": 0.19, "longest_run": "Our DFT code, r²SCAN+rVV10 relaxation (8 atoms, 72 k-points, 6 steps): 26 s on 4 vCPUs (AMD EPYC 7R43)"}, {"method": "HSEsol", "program": "our DFT code", "values": {"volume": 16.91, "a": 3.726, "c": 11.256}, "vCPU_hours": 0.28, "longest_run": "Our DFT code, HSEsol relaxation (8 atoms, 32 k-points, 5 steps): 33 s on 16 vCPUs (AMD EPYC)"}, {"method": "PBE0", "program": "our DFT code", "values": {"volume": 17.44, "a": 3.758, "c": 11.412}, "vCPU_hours": 0.17, "longest_run": "Our DFT code, PBE0 relaxation (8 atoms, 32 k-points, 5 steps): 17 s on 16 vCPUs (AMD EPYC)"}, {"method": "r²SCAN0", "program": "our DFT code", "values": {"volume": 17.22, "a": 3.748, "c": 11.324}, "vCPU_hours": 0.16, "longest_run": "Our DFT code, r²SCAN single point (8 atoms, 400 k-points): 15 s on 4 vCPUs (Intel Xeon)"}, {"method": "r²SCANh", "program": "our DFT code", "values": {"volume": 17.25, "a": 3.751, "c": 11.322}, "vCPU_hours": 0.14, "longest_run": "Our DFT code, r²SCAN single point with band energies (8 atoms, 72 k-points, bands at 63 k-points): 14 s on 4 vCPUs (Intel Xeon)"}]}, "without_a_value": [{"methods": ["r²SCAN-L in VASP"], "why": "Our set-up doesn't run it."}, {"methods": ["OFR2 in VASP"], "why": "Our set-up doesn't run it."}]}